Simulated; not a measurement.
{"formula": "CsCu2PdCl8", "space_group": "C2/m", "property": "relaxed structure and formation energy", "method": {"name": "r²SCAN+rVV10", "program": "dft", "known_error": "On compounds with a large volume per atom in our tests, it missed measured formation enthalpies by 0.06 eV per atom and volumes by 1.7% on average. Its competing phases and elements may have used any of our builds. Put on one zero, their energies agreed within 0.13 meV per atom in nine of ten, but about one magnetic run in fifty ended in another state."}, "notes": ["The hull is built from a list of measured and predicted phases of these elements, in the same method. Most of those were relaxed by a learned potential and then loosely by DFT, which in a few left the potential's cell as it was.", "In our tests the cohesive energies of 22 transition metals missed by 0.4 eV per atom on average, and a compound carries its elements' errors in proportion.", "The states at the Fermi level are averaged over about 0.1 eV.", "A label such as Cl1 counts that element's sites, in the structure's order.", "The formation energy is relative to bcc Cs, fcc Cu, fcc Pd (ferromagnetic in r²SCAN+rVV10, unlike the real metal; the moments lower that metal by about 10 meV per Pd atom) and Cl₂ molecules.", "Our list of phases has no other structure of this formula, so none was compared.", "r²SCAN binds monovalent Cu in halides too weakly against divalent Cu and the metal, by 0.3 to 0.5 eV for each Cu atom in our tests against measurement. So it makes the real CuCl, CuBr and CuI unstable, and halides with less Cu too stable.", "Without a U, r²SCAN+rVV10 can turn an insulating oxide or halide with moments into a metal.", "r²SCAN+rVV10 can give a metal moments that are too large, or that the real one lacks, and can choose the wrong order."], "caution": "Some of these results are doubtful; see the notes after them.", "values": {"formation_energy_eV_per_atom": -0.972, "energy_above_hull_meV_per_atom": 94, "cohesive_energy_eV_per_atom": 2.97, "band_gap_eV": 0.0, "states_at_fermi_level_per_eV_per_atom": 0.24, "unenhanced_sommerfeld_coefficient_mJ_per_K2_per_mol_of_atoms": 0.56, "density_g_per_cm3": 3.52, "volume_Å3_per_atom": 25.57, "magnetic_order": "antiferromagnetic", "kind_of_order_is_decided_in_this_method": false, "net_moment_μB_per_formula_unit": 0.0, "dimensions_of_bonding": 3, "is_polar": false, "nearest_neighbours_Å": {"Cu–Cl": 2.15, "Pd–Cl": 2.37, "Cs–Cl": 3.45}, "neighbours": {"Cs": "10 Cl (2 at 3.45, 4 at 3.82 and 4 at 3.83 Å) [6 more Cl at 4.47 Å]", "Cu": "4 Cl (1 at 2.15, 1 at 2.20 and 2 at 2.30 Å) [CuCl₄, with angles of 95, 106, 108 and 143°]", "Pd": "6 Cl (4 at 2.37 and 2 at 2.38 Å) [PdCl₆ octahedron, angles 86 to 94°]", "Cl1": "1 Cu at 2.20 Å and 1 Pd at 2.38 Å (Cu–Cl–Pd 117°)", "Cl2": "1 Cu at 2.15 Å and 3 Cs (1 at 3.45 and 2 at 3.83 Å)", "Cl3": "1 Cu at 2.30 Å, 1 Pd at 2.37 Å (Cu–Cl–Pd 125°) and 1 Cs at 3.82 Å"}, "shortest_distances_of_other_pairs_Å": {"Cu–Pd": 3.91}, "lowest_mixture_of_other_formulas": [{"formula": "CuCl2", "space_group": "C2/m", "share_of_atoms": 0.5, "formation_energy_eV_per_atom": -0.804, "structure_is_from": "the Materials Project"}, {"formula": "Cs2PdCl6", "space_group": "Fm-3m", "share_of_atoms": 0.375, "formation_energy_eV_per_atom": -1.532, "structure_is_from": "the Materials Project"}, {"formula": "PdCl2", "space_group": "P2_1/c", "share_of_atoms": 0.125, "formation_energy_eV_per_atom": -0.712, "structure_is_from": "the Materials Project"}], "energy_above_that_mixture_meV_per_atom": 94}, "structure": {"cell": {"a": 9.694, "b": 6.963, "c": 9.747, "beta": 111.13}, "sites": [["Cs", "2a", 0, 0, 0], ["Cu", "4i", 0.2118, 0, 0.6952], ["Pd", "2d", 0, 0.5, 0.5], ["Cl", "4i", 0.2498, 0, 0.4855], ["Cl", "4i", 0.3244, 0, 0.9301], ["Cl", "8j", 0.0708, 0.2674, 0.6899]], "relaxed_in": "r²SCAN+rVV10", "before_relaxation": {"source": "a calculated one from the Alexandria database", "space_group": "P-1", "cell": {"a": 6.041, "b": 6.059, "c": 10.474, "alpha": 98.89, "beta": 103.07, "gamma": 106.04}, "sites": [["Cs", "1a", 0, 0, 0], ["Cu", "2i", 0.4662, 0.2038, 0.6899], ["Pd", "1g", 0, 0.5, 0.5], ["Cl", "2i", 0.145, 0.642, 0.3227], ["Cl", "2i", 0.2482, 0.2522, 0.5005], ["Cl", "2i", 0.3025, 0.8057, 0.678], ["Cl", "2i", 0.4214, 0.7056, 0.09]]}}, "notes_on_the_results": {"notes": ["DFT reaches this structure both by itself and after a learned potential has taken the relaxation's first steps. No distortion of lower symmetry was looked for, except any that an order of spins or orbitals brings, so the crystal may be unstable against one.", "The crystal's relaxation began in space group P-1 with 12 atoms in the primitive cell, and ended within 0.03 Å of the higher symmetry of space group C2/m.", "Through its 4 Cl, Cu shares corners with 3 Pd. Through its 6 Cl, Pd shares corners with 6 Cu. That count leaves out Cs.", "The magnetic order is undecided, since the lowest states are too close to rank with confidence."]}, "run_times": {"relaxation_and_ground_state": ["The learned potential PET-MAD, first guess at the structure, which DFT may not use (12 atoms): 17 s on 4 vCPUs (AMD EPYC).", "r²SCAN+rVV10 single point, 25 runs: from 12 s (12 atoms, 32 k-points, spin-polarised) to 46 s (24 atoms, 40 k-points, spin-polarised, light settings) on 16 vCPUs (Intel Xeon), summing to 9.4 min.", "r²SCAN+rVV10 relaxation, 9 runs: from 20 s (12 atoms, 60 k-points, spin-polarised, 2 steps) to 2.7 min (24 atoms, 72 k-points, spin-polarised, 6 steps) on 16 vCPUs (Intel Xeon), summing to 14 min.", "r²SCAN+rVV10 single point with band energies (24 atoms, 192 k-points, bands at 247 k-points, spin-polarised): 3.6 min on 16 vCPUs (Intel Xeon).", "Together these used 7.3 vCPU-hours."]}}